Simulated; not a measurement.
{"formula": "ZnInAsTe", "space_group": "R3m", "property": "Seebeck coefficient against doping and temperature", "of": {"carriers": "electrons"}, "method": {"name": "Boltzmann equation at a constant relaxation time, on HSE06's bands with spin–orbit coupling, as our own script fitted them to its levels and r²SCAN's", "program": "The DFT code and BoltzTraP2 26.3.1", "known_error": "In our tests on 16 doped crystals with gaps under 1 eV in r²SCAN, it missed 66 measured coefficients by 20 μV/K in the median, and nine in ten by under 70."}, "notes": ["BoltzTraP2 interpolated the bands from 187 k-points that symmetry leaves distinct, and misses further points near the edges by about 1 meV.", "Each mass is that of one parabolic band with as many electrons and the same conductivity or Seebeck coefficient.", "The values without an axis are for grains of all orientations side by side.", "While one sign of carrier conducts, the coefficient depends on how the relaxation time changes with energy, and not on its length. The second set of values has scattering in proportion to the density of states, which in doped crystals missed measurements by more, nearly always falling short, and sometimes had the wrong sign.", "The highest power factor is sought among the dopings of 10¹⁷ to 10²¹ per cm³ that give the coefficient the carriers' own sign, and leave the Fermi level within 0.5 eV of the gap.", "Doping only moves the Fermi level in the static crystal's bands, which is crude at 10²¹ per cm³. Phonon drag and polarons are left out, and whether the crystal can be so doped or so heated isn't calculated.", "The remaining notes are on the crystal's structure and ground state.", "Without spin–orbit coupling, a narrow gap in r²SCAN+rVV10 of a compound of Sb, Te, Hg or Tl can be too wide as well as too narrow.", "With spin–orbit coupling a gap in r²SCAN+rVV10 is usually too narrow, so it needn't be nearer the real one than the gap without."], "caution": "Some of these results are doubtful; see the notes after them.", "structure": {"cell": {"a": 4.303, "c": 21.095}, "sites": [["Zn", "3a", 0, 0, 0], ["In", "3a", 0, 0, 0.4875], ["As", "3a", 0, 0, 0.1149], ["Te", "3a", 0, 0, 0.6227]], "relaxed_in": "r²SCAN+rVV10", "starting_structure": "a calculated one, made by putting other elements into a structure from the Materials Project or the Crystallography Open Database and relaxing it with the learned potential PET-OMat"}, "values": {"net_doping_per_cm3": [1e+18, 1e+19, 1e+20, 1e+21], "seebeck_coefficient_microvolt_per_K": {"300 K": [-161, -50, null, null], "600 K": [-248, -98, null, null], "900 K": [-306, -140, null, null]}, "seebeck_coefficient_with_scattering_by_density_of_states_microvolt_per_K": {"300 K": [-111, -18, null, null], "600 K": [-186, -43, null, null], "900 K": [-236, -72, null, null]}, "seebeck_coefficient_by_axis_microvolt_per_K": {"a": {"300 K": [-162, -51, null, null], "600 K": [-250, -100, null, null], "900 K": [-308, -143, null, null]}, "c": {"300 K": [-158, -47, null, null], "600 K": [-244, -92, null, null], "900 K": [-298, -131, null, null]}}, "conductivity_over_relaxation_time_1e18_per_ohm_m_s": {"300 K": [0.37, 2.9, null, null], "600 K": [0.33, 2.7, null, null], "900 K": [0.3, 2.6, null, null]}, "conductivity_over_relaxation_time_by_axis_1e18_per_ohm_m_s": {"a": {"300 K": [0.41, 3.2, null, null], "600 K": [0.37, 3.1, null, null], "900 K": [0.33, 2.9, null, null]}, "c": {"300 K": [0.31, 2.3, null, null], "600 K": [0.27, 2.1, null, null], "900 K": [0.24, 1.9, null, null]}}, "undoped_seebeck_coefficient_microvolt_per_K": {"600 K": -491, "900 K": -319}, "undoped_seebeck_coefficient_with_scattering_by_density_of_states_microvolt_per_K": {"600 K": -671, "900 K": -442}, "undoped_seebeck_coefficient_by_axis_microvolt_per_K": {"a": {"600 K": -514, "900 K": -341}, "c": {"600 K": -432, "900 K": -262}}, "undoped_conductivity_over_relaxation_time_1e18_per_ohm_m_s": {"600 K": 0.0012, "900 K": 0.029}, "undoped_conductivity_over_relaxation_time_by_axis_1e18_per_ohm_m_s": {"a": {"600 K": 0.0013, "900 K": 0.032}, "c": {"600 K": 0.00099, "900 K": 0.024}}, "undoped_carriers_of_each_sign_per_cm3": {"600 K": 2900000000000000.0, "900 K": 8.2e+16}, "fermi_level_above_the_conduction_band_bottom_eV": {"300 K": [0.04, 0.21, null, null], "600 K": [-0.01, 0.19, null, null], "900 K": [-0.07, 0.16, null, null]}, "conductivity_mass_in_electron_masses": {"300 K": [0.075, 0.098, null, null], "600 K": [0.084, 0.1, null, null], "900 K": [0.095, 0.11, null, null]}, "seebeck_mass_in_electron_masses": {"300 K": [0.068, 0.078, null, null], "600 K": [0.072, 0.081, null, null], "900 K": [0.078, 0.086, null, null]}, "highest_power_factor_over_relaxation_time_1e10_W_per_m_K2_s": {"300 K": 0.99, "600 K": 2.7, "900 K": 5.0}, "doping_at_that_power_factor_per_cm3": {"300 K": 2e+18, "600 K": 5e+18, "900 K": 1e+19}, "seebeck_coefficient_at_that_power_factor_microvolt_per_K": {"300 K": -133, "600 K": -132, "900 K": -125}, "gap_of_these_bands_eV": 0.81}, "ground_state": {"method": "r²SCAN+rVV10", "program": "dft", "energy_above_hull_meV_per_atom": 10, "magnetic_order": "none"}, "notes_on_the_results": {"notes": ["The bands are r²SCAN's, corrected by a fit to HSE06's own levels at 55 k-points. Near the edges the fit misses a point that is left out of it by about 1 meV, on average.", "The bands have a gap of 0.81 eV, against a gap of 0.50 eV in r²SCAN with spin–orbit coupling.", "Within 0.3 eV of their bottom, the conduction bands have minima at Γ (one valley).", "The undoped values hang on the gap, and the coefficient above all on the assumption that electrons and holes have the same relaxation time. At 600 and 900 K they hold only for a perfect crystal, since a real one's defects can outnumber so few carriers. At 300 K the gap is too wide for the sums to give them.", "A null Seebeck coefficient at one doping is where the Fermi level would lie over 0.5 eV beyond the gap, which wasn't calculated."]}, "run_times": {"this_property": ["r²SCAN single point, 2 runs (4 atoms): 5 s (108 k-points) and 6 s (392 k-points) on 4 vCPUs.", "r²SCAN single point with band energies, 4 runs (4 atoms, 196 k-points): from 8 s (bands at 12 k-points) to 19 s (bands at 150 k-points) on 4 vCPUs (Intel Xeon), summing to 45 s.", "r²SCAN+SOC single point with band energies, 3 runs (4 atoms, 196 k-points): from 19 s (bands at 18 k-points) to 31 s (bands at 48 k-points) on 4 vCPUs (AMD EPYC), summing to 69 s.", "r²SCAN+SOC single point with band energies, 2 runs (4 atoms, 196 k-points): 12 s (bands at 68 k-points) and 16 s (bands at 81 k-points) on 16 vCPUs (AMD EPYC).", "Gaussian-process model of a hybrid's correction to the bands, 3 runs: 1 to 2 s each on 4 vCPUs, summing to 4 s.", "HSE06+SOC single point with band energies, 2 runs (4 atoms, 64 k-points, light settings): 83 s (bands at 25 k-points) and 90 s (bands at 20 k-points) on 16 vCPUs (AMD EPYC).", "BoltzTraP2, band interpolation and Boltzmann transport (4 atoms, 10 bands, 187 irreducible k-points): 15 s on 4 vCPUs (AMD EPYC).", "BoltzTraP2, band interpolation and search for valleys (4 atoms, 10 bands, 187 irreducible k-points): 12 s on 4 vCPUs (AMD EPYC).", "Together these used 64 vCPU-minutes."]}}